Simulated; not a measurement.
{"title": "Later ligand exchange, on amorphous SiO₂ with 4.1 OH per nm²: first BCl₃ binds at O–H and loses Cl as HCl; and in this step the grafted group loses Cl as HCl to another O–H", "sort": "later ligand exchange", "process": "Steps of this sort occur in a precursor's half-cycle of atomic layer deposition. These molecules and this surface are one of many combinations that were calculated for comparison, and need not be a working process.", "equation": "O–H* + O–BCl₂* → (O)₂BCl* + HCl", "notation": "A star marks what is bound to the surface. The atoms before a grafted atom count the surface's hydrogens that its ligands have taken, and it may be bonded to more.", "surface": "amorphous SiO₂ with 4.1 OH per nm², carrying the product of O–H* + BCl₃ → O–BCl₂* + HCl. Its B atom is bonded to one O and one OH of the face's own", "molecules": ["BCl₃, boron trichloride", "HCl, hydrogen chloride"], "series": [{"series": "on several surfaces: first BCl₃ binds at X–H and loses Cl as HCl; and in this step the grafted group loses Cl as HCl to another X–H", "what_changes": "the surface", "here": "amorphous SiO₂ with 4.1 OH per nm²"}, {"series": "on amorphous SiO₂ with 4.1 OH per nm²: first MCl₃ binds at O–H and loses Cl as HCl; and in this step the grafted group loses Cl as HCl to another O–H", "what_changes": "the central atom M", "here": "B"}, {"series": "on amorphous SiO₂ with 4.1 OH per nm²: first BL₃ binds at O–H and loses L as HL; and in this step the grafted group loses L as HL to another O–H", "what_changes": "the ligand L", "here": "Cl"}, {"series": "on amorphous SiO₂ with 4.1 OH per nm²: BCl₃ loses one Cl after another, the first as it arrives from the gas", "what_changes": "the number of ligands already lost", "here": 1}], "method": {"slab": "The slab was cut from a glass that the learned potential PET-MAD-S 1.6 quenched from the melt, and that r²SCAN+rVV10 relaxed to zero stress. Its lower part is held, and the cut bonds there are capped with H or OH. That potential chose which silanols to condense, and annealed the top, and r²SCAN+rVV10 then chose among several forms. This is one patch of 1.5 nm² of one glass, whose sites differ from each other and from other patches'. It has strained small rings, and hollows about 5 Å deep. The first exchange was kept to silanols with another Si's within 3.2 Å, so that a second is in reach. For this record DFT relaxed all but the 34 held atoms of the slab's 103 (BSi₂₉H₁₁O₆₀Cl₂), in a periodic cell of 12.05 by 12.04 Å at 91° (1.45 nm²) that is 25 Å high.", "dft": "Plane-wave PAW DFT in our DFT code, with a cutoff of 540 eV (around which the plane waves fade out), the Γ point alone, Gaussian smearing of 0.01 eV and a dipole correction. Each gas is one molecule in a box, at the same cutoff. Structures were converged on r²SCAN+rVV10's own forces, to 0.03 eV/Å unless a doubt says otherwise, by our optimiser, in which a learned potential only chooses the next point. Each energy is then a single point with a search for lower electronic states, magnetic ones included. The values in HSE06-D3(BJ), rev-vdW-DF2, RPBE and ωB97M-V are such single points on r²SCAN+rVV10's structures, and not those methods' own minima or saddles. RPBE has no dispersion term, so can put a state that dispersion binds, as it does a large adsorbed molecule, far too high.", "search": "Paths were searched with the potential PET-MAD (PET-MAD-S 1.6, learned from r²SCAN without spin), with D3(BJ) added. From 8 choices of reacting atoms it relaxed 232 poses with the bonds half made, tried to climb from 33 of them to saddles, and drove the bonds from 20 other starts, and found 32 paths, repeats included. The choices were of these sorts: at an OH bonded to one B and one Si, with that group's own hydrogen; at an OH bonded to one Si, with that group's own hydrogen. A second learned potential made 163 further searches for saddles. 4 of the lowest paths were then tried in DFT. The record gives one that runs downhill from the gas if there is one, and otherwise the lowest, preferring those without side reactions. Each saddle has a negative curvature in DFT, and was followed down on both sides. A lower path, or another reaction altogether, may exist.", "clusters": "A value “on a cluster” is the slab's in ωB97M-V, plus the named method's less ωB97M-V's on H5BCl2O2Si, which is cut from each structure around the reacting atoms, with H on its 4 cut bonds. A gas is its own cluster. Those runs are our DFT code's, all-electron and scalar-relativistic, with the functionals in x2c-TZVPPall with added diffuse functions, and with no counterpoise correction. CCSD(T) is on restricted Hartree–Fock orbitals, with a frozen core and frozen natural orbitals, in x2c-TZVPPall, and MP2 adds the step to x2c-QZVPPall with diffuse functions, without extrapolating. Whatever the cluster leaves out, such as most of a molecule's binding by dispersion, stays the hybrid's. As a test of the cut, the change from r²SCAN+rVV10 to ωB97M-V in the barrier differs by 0.01 eV between cluster and slab, or 2% of that value.", "zero_point_terms": "They are harmonic, from the vibrations of 7 atoms at and around the reacting bonds, with all the others held. Each is for r²SCAN+rVV10's own states, and needn't suit a method whose value is between others.", "warnings": "The optimiser's points go through the program's interface for dynamics, which can warn of a trajectory's energy whenever the search jumps to an unrelated structure. A real change of electronic state at a given structure shows against its single point, and is then listed as a doubt."}, "known_errors": ["This sort of step missed our check against measurements. Against 4 measured apparent activation energies, of silanes with silica's OH and of water with Al–CH₃, with zero-point terms added, r²SCAN+rVV10 was off by 0.27 eV on average (31% of their mean size), and too low in 2. On the same structures the error was 0.26 eV (30%) in HSE06-D3(BJ), 0.28 eV (33%) in rev-vdW-DF2, 0.48 eV (56%) in RPBE. Of 5 differences over 0.3 eV between those cases, r²SCAN+rVV10 had the right sign in 3, and was off by 0.45 eV (55%) on average. One reference was measured in supercritical CO₂, and one is our slope through two measured rates. No barrier of a metal precursor, or on a nitride, was checked. As a rough test of energies, one molecule's ligand exchanges in r²SCAN+rVV10 released this share of a whole cycle's measured heat, which includes the film's condensation: 72% for Al₂O₃.", "In 97 random steps of this kind, searched with one potential, a second search with twice the tries found a path more than 0.1 eV lower, or one with no barrier, in 16, where barriers averaged 0.9 eV. Three slower ones hadn't ended, and neither search can find a mechanism that wasn't among its routes.", "On our structures, mostly of non-metals, VASP's single points repeated 133 of r²SCAN+rVV10's barriers to 0.008 eV on average (1% of their mean size), and 159 reaction energies to 0.012 eV (1%). A finer k-mesh moved such values by under 0.01 eV on average (under 1%), and by 0.17 eV at most.", "Energies are electronic ones, extrapolated to no smearing, with no zero-point, thermal or entropy terms and no spin–orbit coupling. They hold for this slab and coverage, and the slab's size wasn't varied for this case."], "reacting_bonds": {"site_and_mechanism": "at an OH bonded to one B and one Si, with that group's own hydrogen", "bonds_to_form": ["H97–Cl102"], "bonds_to_break": ["O98–H97"], "bonds_free_to_break_or_stay": ["B101–Cl102"]}, "outcome": "One saddle was found on the path.", "values": [{"quantity": "barrier", "definition": "The energy of the saddle less that of the surface before the step. The path itself starts 0.07 eV above the latter, and no barrier between those two was calculated.", "eV": {"r²SCAN+rVV10": 0.56, "CCSD(T) on a cluster": 0.67, "HSE06-D3(BJ)": 0.6, "rev-vdW-DF2": 0.51, "RPBE": 0.57, "ωB97M-V": 0.64}, "agreement": "The slab's 4 methods with dispersion span 0.13 eV, or 23% of r²SCAN+rVV10's value.", "zero_point_term_to_add_eV": {"r²SCAN+rVV10": -0.06}}, {"quantity": "reverse barrier", "definition": "The energy of the saddle less that of the path's end.", "eV": {"r²SCAN+rVV10": 0.86, "CCSD(T) on a cluster": 1.03, "HSE06-D3(BJ)": 0.89, "rev-vdW-DF2": 0.87, "RPBE": 1.01, "ωB97M-V": 0.94}, "agreement": "The slab's 4 methods with dispersion span 0.08 eV, or 9% of r²SCAN+rVV10's value.", "zero_point_term_to_add_eV": {"r²SCAN+rVV10": 0.02}}, {"quantity": "reaction energy", "definition": "The energy of the products apart less that of the surface before the step. It's negative where the step releases energy. The surface after was relaxed from this path's end, and may not be in its lowest form.", "eV": {"r²SCAN+rVV10": -0.03, "CCSD(T) on a cluster": -0.13, "HSE06-D3(BJ)": -0.03, "rev-vdW-DF2": -0.12, "RPBE": -0.55, "ωB97M-V": -0.08}, "agreement": "The slab's 4 methods with dispersion agree on the sign, and span 0.09 eV.", "zero_point_term_to_add_eV": {"r²SCAN+rVV10": -0.14}}, {"quantity": "reaction energy before anything leaves", "definition": "The energy of the path's end less that of the surface before the step.", "eV": {"r²SCAN+rVV10": -0.3, "CCSD(T) on a cluster": -0.36, "HSE06-D3(BJ)": -0.29, "rev-vdW-DF2": -0.35, "RPBE": -0.44, "ωB97M-V": -0.3}, "agreement": "The slab's 4 methods with dispersion agree on the sign, and span 0.06 eV, or 20% of r²SCAN+rVV10's value. RPBE, without dispersion, has the same sign as r²SCAN+rVV10.", "zero_point_term_to_add_eV": {"r²SCAN+rVV10": -0.08}}, {"quantity": "desorption energy of what leaves", "definition": "The energy of the products apart less that of the path's end. It includes the surface's relaxation afterwards, and no barrier to it was searched for.", "eV": {"r²SCAN+rVV10": 0.27, "CCSD(T) on a cluster": 0.23, "HSE06-D3(BJ)": 0.26, "rev-vdW-DF2": 0.24, "RPBE": -0.1, "ωB97M-V": 0.22}, "agreement": "The slab's 4 methods with dispersion agree on the sign, and span 0.05 eV, or 19% of r²SCAN+rVV10's value. RPBE, without dispersion, has the opposite sign to r²SCAN+rVV10.", "zero_point_term_to_add_eV": {"r²SCAN+rVV10": -0.05}}], "rate_constants": {"about": "log₁₀ of rates in s⁻¹ over one saddle at one site, by harmonic transition-state theory. Each takes its method's energies, and r²SCAN+rVV10's quantum vibrations of the atoms that the zero-point terms cover, with those under 50 cm⁻¹ raised to that. The spread is that of the methods with dispersion. It isn't the whole error, since tunnelling, other paths, anharmonic motion and the other atoms' entropy are left out. None is given where a barrier is too low for the theory, or from a molecule that the method binds by under 3kT. They haven't been checked against measurements, and aren't rates of growth or etching.", "tables": [{"of": "From the surface before the step over the saddle.", "rates": [{"celsius": 100, "log10_per_second": {"r²SCAN+rVV10": 6.0, "CCSD(T) on a cluster": 4.5, "HSE06-D3(BJ)": 5.4, "rev-vdW-DF2": 6.7, "RPBE": 5.9, "ωB97M-V": 5.0}, "spread_in_decades": 2.2}, {"celsius": 200, "log10_per_second": {"r²SCAN+rVV10": 7.5, "CCSD(T) on a cluster": 6.3, "HSE06-D3(BJ)": 7.0, "rev-vdW-DF2": 8.0, "RPBE": 7.4, "ωB97M-V": 6.7}, "spread_in_decades": 1.7}, {"celsius": 300, "log10_per_second": {"r²SCAN+rVV10": 8.5, "CCSD(T) on a cluster": 7.4, "HSE06-D3(BJ)": 8.1, "rev-vdW-DF2": 8.9, "RPBE": 8.4, "ωB97M-V": 7.7}, "spread_in_decades": 1.5}, {"celsius": 400, "log10_per_second": {"r²SCAN+rVV10": 9.1, "CCSD(T) on a cluster": 8.2, "HSE06-D3(BJ)": 8.8, "rev-vdW-DF2": 9.5, "RPBE": 9.1, "ωB97M-V": 8.5}, "spread_in_decades": 1.3}]}, {"of": "Backwards from the path's end over the saddle. The molecule can desorb instead, so this doesn't rank gases by how readily they react.", "rates": [{"celsius": 100, "log10_per_second": {"r²SCAN+rVV10": 0.1, "CCSD(T) on a cluster": -2.3, "HSE06-D3(BJ)": -0.4, "rev-vdW-DF2": -0.1, "RPBE": null, "ωB97M-V": -1.0}, "spread_in_decades": 2.4}, {"celsius": 200, "log10_per_second": {"r²SCAN+rVV10": 2.5, "CCSD(T) on a cluster": 0.7, "HSE06-D3(BJ)": 2.2, "rev-vdW-DF2": 2.5, "RPBE": null, "ωB97M-V": 1.7}, "spread_in_decades": 1.8}, {"celsius": 300, "log10_per_second": {"r²SCAN+rVV10": 4.2, "CCSD(T) on a cluster": 2.6, "HSE06-D3(BJ)": 3.9, "rev-vdW-DF2": 4.1, "RPBE": null, "ωB97M-V": 3.5}, "spread_in_decades": 1.6}, {"celsius": 400, "log10_per_second": {"r²SCAN+rVV10": 5.3, "CCSD(T) on a cluster": 4.0, "HSE06-D3(BJ)": 5.0, "rev-vdW-DF2": 5.2, "RPBE": null, "ωB97M-V": null}}]}]}, "notes": ["A separate search over sites and conformers found no product of this equation alone that lies more than 0.05 eV below this path's."], "states": {"about": "All of these are r²SCAN+rVV10's, unless a key names another method. An atom's number is its place in the cell, and a bonded neighbour is any atom within about 1.3 times the sum of the covalent radii, which at a saddle can be a mere contact. Energies count from the surface before the step, with any arriving gas far away. An imaginary wavenumber is from DFT's curvature along a direction that the optimiser's model gave, so its size is a lower limit. Stiff vibrations are the harmonic ones above 1300 cm⁻¹, of the atoms around the reacting bonds alone. A slab's gap and edges are those of the whole thin slab at its k-points, surface states and underside included, so they aren't the material's own. Where a molecule has no bound empty level, its LUMO is a state of its box. The dipole is the whole cell's, and is positive where its positive end is on top.", "in_order": [{"state": "the surface before the step", "is": "a minimum", "energy_eV": 0.0, "lengths_Å": {"H97–Cl102": 3.07, "O98–H97": 0.97, "B101–Cl102": 1.88}, "stiff_vibrations_per_cm": [3765], "bonded_neighbours_Å": {"H97": "O98 0.97", "O98": "H97 0.97, B101 1.59, Si74 1.71", "B101": "O96 1.37, O98 1.59, Cl103 1.85, Cl102 1.88", "Cl102": "B101 1.88"}, "bader_charges_e": {"H97": 0.66, "O98": -1.47, "B101": 2.27, "Cl102": -0.72}, "gap_eV": {"r²SCAN+rVV10": 6.13, "HSE06-D3(BJ)": 7.0}, "band_edges_from_the_vacuum_eV": {"r²SCAN+rVV10": {"highest_filled": -7.99, "lowest_empty": -1.86}, "HSE06-D3(BJ)": {"highest_filled": -8.66, "lowest_empty": -1.67}}, "dipole_e_Å": -0.45}, {"state": "the path's start", "is": "a minimum", "energy_eV": 0.07, "lengths_Å": {"H97–Cl102": 3.08, "O98–H97": 0.97, "B101–Cl102": 1.9}}, {"state": "the saddle", "is": "a saddle", "energy_eV": 0.56, "lengths_Å": {"H97–Cl102": 1.9, "O98–H97": 1.03, "B101–Cl102": 2.44}, "angles_deg": {"O98–H97–Cl102": 131, "B101–Cl102–H97": 50}, "imaginary_wavenumber_per_cm": 324, "stiff_vibrations_per_cm": [1430, 2642], "bonded_neighbours_Å": {"H97": "O98 1.03", "O98": "H97 1.03, B101 1.52, Si74 1.70", "B101": "O96 1.33, O98 1.52, Cl103 1.74", "Cl102": "none"}, "bader_charges_e": {"H97": 0.64, "O98": -1.54, "B101": 2.3, "Cl102": -0.68}, "gap_eV": {"r²SCAN+rVV10": 5.57, "HSE06-D3(BJ)": 6.43}, "dipole_e_Å": -0.94}, {"state": "the path's end", "is": "a minimum", "energy_eV": -0.3, "lengths_Å": {"H97–Cl102": 1.3, "O98–H97": 1.93, "B101–Cl102": 3.61}, "stiff_vibrations_per_cm": [1391, 2695], "bonded_neighbours_Å": {"H97": "Cl102 1.30", "O98": "B101 1.38, Si74 1.63", "B101": "O96 1.34, O98 1.38, Cl103 1.75", "Cl102": "H97 1.30"}, "bader_charges_e": {"H97": 0.36, "O98": -1.65, "B101": 2.36, "Cl102": -0.35}, "gap_eV": {"r²SCAN+rVV10": 6.22, "HSE06-D3(BJ)": 7.18}, "dipole_e_Å": -0.57}, {"state": "the surface after the step", "is": "a minimum", "stiff_vibrations_per_cm": [1425], "bonded_neighbours_Å": {"O98": "B101 1.35, Si74 1.62", "B101": "O96 1.34, O98 1.35, Cl103 1.76"}, "bader_charges_e": {"O98": -1.65, "B101": 2.36}, "gap_eV": {"r²SCAN+rVV10": 6.13, "HSE06-D3(BJ)": 7.07}, "band_edges_from_the_vacuum_eV": {"r²SCAN+rVV10": {"highest_filled": -8.06, "lowest_empty": -1.93}, "HSE06-D3(BJ)": {"highest_filled": -8.81, "lowest_empty": -1.74}}, "dipole_e_Å": -0.51}, {"state": "the leaving gas", "is": "a molecule of HCl", "lengths_Å": {"H97–Cl102": 1.28}, "stiff_vibrations_per_cm": [2970], "bonded_neighbours_Å": {"H97": "Cl102 1.28", "Cl102": "H97 1.28"}, "bader_charges_e": {"H97": 0.29, "Cl102": -0.29}, "homo_lumo_gap_eV": {"r²SCAN+rVV10": 7.77, "HSE06-D3(BJ)": 8.29}}]}, "structures": {"about": "Positions in Å of the reacting groups and the atoms that hold them, with the vacuum along +z. The slab is periodic in its plane, so two bonded atoms may be printed a cell apart. The minima and saddles are r²SCAN+rVV10's.", "the path's start": "Si74 7.38 1.81 14.76; O96 8.21 4.77 15.40; H97 6.71 2.37 16.89; O98 7.16 2.78 16.14; B101 7.97 4.11 16.58; Cl102 9.57 3.41 17.36; Cl103 6.93 4.86 17.86", "the saddle": "Si74 7.42 1.77 14.77; O96 8.10 4.80 15.37; H97 8.21 2.35 16.82; O98 7.44 2.67 16.21; B101 7.71 4.14 16.45; Cl102 9.75 3.26 17.46; Cl103 6.83 4.81 17.80", "the path's end": "Si74 7.43 1.84 14.83; O96 8.04 4.98 15.52; H97 8.95 2.76 17.20; O98 7.35 2.83 16.12; B101 7.13 4.19 16.11; Cl102 10.04 2.99 17.87; Cl103 5.71 4.81 16.92"}, "run_times": ["search for the lowest product with the learned potential PET-MAD and D3(BJ), 2 runs (103 to 105 atoms): 560 to 691 s each on 16 vCPUs (AMD EPYC).", "first guesses at the step's saddles with the learned potential PET-MAD and D3(BJ), 2 runs (103 to 105 atoms): 458 to 1,462 s each on 16 vCPUs (AMD EPYC).", "relaxations with a learned potential, and not DFT, 2 runs (101 to 103 atoms): 12 to 45 s each on one shared H100.", "checks of the proposed structures with the learned potential PET-MAD and D3(BJ), 3 runs (103 to 105 atoms): 49 to 95 s each on 8 vCPUs (AMD EPYC, Intel Xeon).", "r²SCAN+rVV10 relaxation in our DFT code, with the learned potential PET-MAD choosing the steps, 11 runs (101 to 103 atoms): 51 to 98 s each on 16 vCPUs (AMD EPYC, Intel Xeon).", "r²SCAN+rVV10 single point in our DFT code, with a search for lower electronic states, 16 runs (101 to 103 atoms): 40 to 76 s each on 16 vCPUs (AMD EPYC).", "r²SCAN+rVV10 relaxation of a molecule in our DFT code, with the learned potential PET-MAD choosing the steps, 2 runs (2 to 4 atoms): 16 to 21 s each on 8 vCPUs (AMD EPYC).", "r²SCAN+rVV10 single point of a molecule in our DFT code, with a search for lower electronic states, 2 runs (2 to 4 atoms): 18 to 25 s each on 8 vCPUs (AMD EPYC, Intel Xeon).", "search for the step's paths with the learned potential PET-MAD and D3(BJ) (103 atoms): 5,245 s on 16 vCPUs (AMD EPYC).", "searches for saddles and their ends with a learned potential, and not DFT, 3 runs (103 atoms): 12 to 110 s each on one shared H100.", "turning groups about their bonds, with no energies: 2 s on 4 vCPUs (AMD EPYC).", "r²SCAN+rVV10 search for saddles and their ends in our DFT code, with the learned potential PET-MAD choosing the steps (103 atoms): 996 s on 16 vCPUs (AMD EPYC).", "rev-vdW-DF2 single point of a molecule in our DFT code, with a search for lower electronic states (2 atoms): 18 s on 8 vCPUs (AMD EPYC).", "RPBE single point of a molecule in our DFT code, with a search for lower electronic states (2 atoms): 8 s on 8 vCPUs (AMD EPYC).", "HSE06-D3(BJ) single point of a molecule in our DFT code, with a search for lower electronic states (2 atoms): 16 s on 8 vCPUs (AMD EPYC).", "ωB97M-V single point of a molecule in our DFT code, with a search for lower electronic states (2 atoms): 41 s on 8 vCPUs (AMD EPYC).", "rev-vdW-DF2 single point in our DFT code, with a search for lower electronic states (103 atoms): 41 s on 16 vCPUs (AMD EPYC).", "RPBE single point in our DFT code, with a search for lower electronic states (103 atoms): 31 s on 16 vCPUs (AMD EPYC).", "HSE06-D3(BJ) single point in our DFT code, with a search for lower electronic states (103 atoms): 17 s on one H200.", "ωB97M-V single point in our DFT code, with a search for lower electronic states (103 atoms): 28 s on one H200.", "rev-vdW-DF2 single points on 3 structures in our DFT code, with a search for lower electronic states (103 atoms): 138 s on 16 vCPUs (AMD EPYC).", "RPBE single points on 3 structures in our DFT code, with a search for lower electronic states (103 atoms): 117 s on 16 vCPUs (AMD EPYC).", "HSE06-D3(BJ) single points on 3 structures in our DFT code, with a search for lower electronic states (103 atoms): 43 s on one H200.", "ωB97M-V single points on 3 structures in our DFT code, with a search for lower electronic states (103 atoms): 82 s on one H200.", "r²SCAN+rVV10 force constants by finite differences in our DFT code, 4 runs (101 to 103 atoms): 334 to 427 s each on 16 vCPUs (AMD EPYC).", "r²SCAN+rVV10 force constants by finite differences in our DFT code (2 atoms): 31 s on 8 vCPUs (AMD EPYC).", "single points of a molecule or a capped cluster in HSE06-D3(BJ), ωB97M-V, r²SCAN+rVV10, in a triple-zeta basis, in our DFT code, 5 runs (2 to 11 atoms): 6 to 11 s each on 8 vCPUs (AMD EPYC, Intel Xeon).", "CCSD(T) of a molecule or a capped cluster in a triple-zeta basis, with MP2 in a quadruple-zeta one, in our DFT code, 3 runs (11 atoms): 20 to 28 s each on 16 vCPUs (AMD EPYC).", "CCSD(T) of a molecule or a capped cluster in a triple-zeta basis, with MP2 in a quadruple-zeta one, in our DFT code, 2 runs (2 to 9 atoms): 6 to 33 s each on 8 vCPUs (Intel Xeon)."]}